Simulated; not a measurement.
{"formula": "YCoSn", "space_group": "Pnma", "property": "Bader charges", "method": {"name": "r²SCAN, with Bader's analysis of the density", "program": "our DFT code", "known_error": "In our tests on over 100 crystals, our DFT code's and VASP's mean charges of an element differed by 0.01 e in the median, and by about 0.3 e at most, in perchlorates, where our DFT code's match a calculation with all the electrons."}, "notes": ["A Bader charge is not an oxidation state: in a salt it's usually smaller, and in an alloy it also counts how the atoms share the space.", "Our own script averages the atoms' charges, and gives any maximum of the density on a bond between two like atoms of a non-metal or metalloid to those atoms.", "Electrons between the atoms, as in an electride, count as an atom's unless the density has a maximum there.", "The values leave out spin–orbit coupling.", "The remaining notes are on the crystal's structure and ground state.", "r²SCAN puts the magnetic metals Cr, Fe and Co too low in energy beside many of their compounds, so one that has been made can seem unstable, most of all where that element is among its competing phases.", "A non-collinear magnetic order, of which none was calculated, may be lower.", "r²SCAN can give a metal moments that are too large, or that the real one lacks, and can choose the wrong order."], "structure": {"cell": {"a": 7.365, "b": 4.586, "c": 7.486}, "sites": [["Y", "4c", 0.0227, 0.25, 0.2116], ["Co", "4c", 0.3421, 0.25, 0.9329], ["Sn", "4c", 0.2082, 0.25, 0.602]], "relaxed_in": "r²SCAN", "starting_structure": "a calculated one from the Materials Project"}, "values": {"mean_charges_e": {"Y": 1.59, "Co": -0.6, "Sn": -0.99}, "mean_basin_volumes_Å3": {"Y": 16.5, "Co": 18.3, "Sn": 28.5}}, "ground_state": {"method": "r²SCAN", "program": "our DFT code", "energy_above_hull_meV_per_atom": 66, "magnetic_order": "antiferromagnetic"}, "run_times": {"this_property": ["Our DFT code, r²SCAN single point with Bader charges (12 atoms, 350 k-points, spin-polarised): 60 s on 16 vCPUs (AMD EPYC)."]}}